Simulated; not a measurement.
{"material": "amorphous Sb₂₃Se₅₁S₂₆", "family": "selector and phase-change alloys", "design": {"base": "Se", "second": "Sb", "second_percent": 23, "third": "S", "third_percent": 26, "fourth": null, "fourth_percent": 0}, "nominal_atomic_percent": {"S": 26.0, "Sb": 23.0, "Se": 51.0}, "method": "One cell of this glass. A learned potential (a NEP) made a melt of about 100 atoms at 1400 K. The DFT code then cooled it on r²SCAN+rVV10's own forces, from 1200 to 300 K at 14 K/ps under 0.3 GPa, at Γ, with large-core PAW datasets, a cutoff of 300 eV, a smearing of 0.15 eV, steps of 7 fs and a loose convergence of the electrons. It then relaxed the atoms and the volume at 0 K, with its usual datasets. One cell's values scatter about the glass's. The load was chosen to bring six trial glasses near their measured densities when a learned potential cooled them. So fast a quench leaves more disorder than a real glass has, and the composition may really crystallise or unmix. The DFT code calculated the cells in r²SCAN+rVV10 at Γ, without spin. A cell counts as relaxed if no force is over 0.15 eV/Å. A learned potential proposes how the ions follow a strain or a field, and directions in which it slides are pinned. That can leave one cell's modulus a fifth too high. The moduli are Voigt's averages, an upper bound. Neighbours are counted within 0.4 Å of the sum of their covalent radii but not across four-membered rings, and their means are over the atoms. The mean bond length averages each kind of bond's median. The formation energy is from the elements' crystals, in the same build and at the same cutoff but on their own k-meshes, with no correction. The electrons' responses are plain r²SCAN's. ε∞ and the Born charges are by perturbation theory, on a shifted 2×2×2 mesh. The spectrum is the DFT code's, of independent electrons on a 2×2×2 mesh, with the empty bands raised by HSE06's shift. Tauc's line is fitted where α is 100,000 to 400,000 per cm. The index is at 1550 nm, from that spectrum alone. The index leaves out the defects' absorption, below the Tauc gap or under 0.25 eV in r²SCAN. From that cut up to the foot of the range of Tauc's fit, or to 0.2 eV above the cut if that is higher, ε₂ is capped by a curve of Tauc's form, (1 − cut/E)², which is scaled to meet the spectrum there, so that ε₂ falls to zero with no step. That shape is a choice. The cut, and the share of ε₂ that the cap keeps, are the whole glass's. A nearly gapless cell's index can be a fifth from the others'.", "check_against_measurements": "None of these values has been checked against measurements.", "atoms_in_the_cell": {"S": 25, "Sb": 22, "Se": 49}, "density_g_per_cm3": 4.196, "youngs_modulus_gpa": null, "mean_coordination": 2.229, "mean_bond_length_angstrom": 2.454, "formation_energy_ev_per_atom": -0.058, "static_dielectric_constant": 12.183, "refractive_index": 2.717, "tauc_gap_ev": 1.671, "bulk_modulus_gpa": null, "shear_modulus_gpa": null, "electronic_dielectric_constant": 7.644, "hse06_gap_between_levels_at_gamma_ev": 1.608, "failures": [], "structure_relaxed_by_dft": {"cubic_cell_side_angstrom": 14.274, "positions_angstrom": {"S": [[2.52, 10.841, 1.396], [1.328, 8.024, 11.742], [3.183, 12.478, 0.354], [12.134, 9.291, 12.016], [4.919, 2.617, 8.911], [1.64, 7.192, 5.668], [6.397, 14.114, 9.352], [1.67, 1.517, 7.803], [1.224, 5.983, 2.441], [6.546, 8.856, 6.415], [11.812, 10.823, 4.928], [7.284, 7.899, 11.172], [10.76, 1.123, 2.464], [5.326, 1.841, 12.826], [12.262, 1.762, 9.169], [0.353, 5.088, 12.986], [11.63, 10.937, 8.266], [9.642, 8.473, 1.839], [12.644, 10.161, 6.614], [8.034, 14.038, 12.141], [2.111, 2.573, 1.576], [0.429, 0.906, 12.987], [13.677, 3.194, 9.578], [10.632, 3.872, 12.503], [0.329, 6.265, 11.343]], "Sb": [[5.841, 11.11, 7.152], [1.06, 11.147, 9.864], [10.674, 10.805, 13.345], [8.683, 13.272, 9.058], [7.007, 1.705, 10.943], [8.308, 5.801, 2.285], [9.676, 0.644, 13.752], [3.827, 2.0, 3.238], [0.042, 1.409, 2.237], [6.357, 3.87, 5.426], [10.961, 3.19, 3.83], [9.629, 13.927, 4.124], [0.971, 5.035, 6.749], [6.59, 11.656, 0.707], [11.969, 5.004, 9.219], [2.652, 2.063, 9.945], [14.171, 9.233, 13.394], [9.515, 9.738, 7.984], [3.157, 14.126, 6.753], [13.137, 13.474, 12.116], [4.812, 7.953, 4.802], [8.233, 9.226, 3.894]], "Se": [[8.488, 10.846, 10.086], [10.372, 0.853, 6.399], [7.066, 0.256, 3.885], [0.845, 11.56, 2.685], [12.795, 12.939, 4.46], [4.64, 9.761, 12.8], [3.794, 4.072, 4.888], [11.118, 5.964, 12.929], [4.822, 13.473, 1.452], [2.201, 0.401, 4.411], [8.763, 3.138, 13.57], [1.074, 11.385, 12.472], [3.261, 10.039, 5.179], [4.848, 11.754, 4.843], [4.304, 3.778, 12.654], [8.798, 9.112, 14.174], [13.543, 6.605, 7.945], [8.377, 6.515, 8.351], [4.656, 5.246, 1.896], [8.58, 6.784, 4.68], [7.616, 5.877, 11.841], [3.128, 7.059, 1.902], [0.325, 7.341, 3.9], [6.348, 1.237, 5.895], [8.142, 12.246, 6.678], [7.431, 3.441, 3.121], [4.771, 4.866, 8.638], [8.688, 13.118, 1.197], [1.24, 12.249, 6.71], [5.981, 8.868, 2.67], [10.251, 7.593, 9.391], [14.082, 13.364, 9.748], [2.526, 5.48, 8.838], [13.538, 13.527, 6.543], [5.993, 11.708, 12.454], [3.457, 12.247, 9.662], [13.552, 3.416, 3.677], [13.29, 2.12, 14.194], [9.354, 2.919, 6.999], [13.472, 12.29, 1.189], [11.148, 4.445, 6.796], [3.37, 14.073, 11.098], [8.142, 4.692, 9.681], [5.493, 5.344, 13.968], [11.79, 10.557, 1.415], [10.748, 5.005, 2.041], [13.055, 5.969, 0.038], [11.377, 0.951, 11.044], [5.139, 8.442, 10.936]]}}, "notes_on_the_results": {"why_null": "Values of youngs_modulus_gpa, bulk_modulus_gpa and shear_modulus_gpa that aren't known to be sound are left out."}, "run_times": ["melt and quench on a learned NEP in LAMMPS, and an anneal on PET-MAD-S 1.6, of which only 4 hot melts are used here, 6 runs (96 to 104 atoms): 662 to 1,308 s each on 4 vCPUs (AMD EPYC, Intel Xeon).", "r²SCAN+rVV10 dynamics in the DFT code, for one of a quench's four stages, 16 runs (96 to 104 atoms): 254 to 368 s each on one H100.", "r²SCAN+rVV10 relaxation, 4 runs (96 to 104 atoms): 359 to 459 s each on 8 vCPUs (Intel Xeon).", "r²SCAN optical spectrum and HSE06 levels in the DFT code, 4 runs (96 to 104 atoms): 149 to 253 s each on 16 vCPUs (Intel Xeon).", "r²SCAN+rVV10 elastic constants in the DFT code, with the ions' moves proposed by the learned potential PET-MAD-S 1.6, 4 runs (96 to 104 atoms): 339 to 573 s each on 16 vCPUs (AMD EPYC, Intel Xeon).", "r²SCAN response to a field in the DFT code, 4 runs (96 to 104 atoms): 17 to 27 s each on one H100.", "r²SCAN+rVV10 force constants in the DFT code, along moves proposed by the learned potential PET-MAD-S 1.6, 4 runs (96 to 104 atoms): 136 to 575 s each on 16 vCPUs (AMD EPYC, Intel Xeon)."]}